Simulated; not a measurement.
{"formula": "CrNi6Ga", "space_group": "P4/mmm", "property": "magnetic ground state among collinear orders", "method": {"name": "r²SCAN", "program": "dft", "known_error": "On metals of V to Ni other than oxides and halides in our tests, it told rightly whether a magnet has a net moment or is an antiferromagnet in 82 of 96, made strong magnets' net moments 14% too large on average, and gave moments to 13 of 22 that have no magnetic order. Its competing phases and elements may have used any of our builds. Put on one zero, their energies agreed within 0.13 meV per atom in nine of ten, but about one magnetic run in fifty ended in another state."}, "notes": ["The moments are spins alone, and a site's is that within a sphere whose radius is about 0.4 of its atom's shortest bond.", "A label such as Ni1 counts that element's sites, in the structure's order.", "The polarisation is averaged over about 0.1 eV.", "Moments that are too large can reverse the polarisation's sign, as they do in iron.", "r²SCAN puts the magnetic metals Cr, Fe and Co too low in energy beside many of their compounds, so one that has been made can seem unstable, most of all where that element is among its competing phases.", "In our tests r²SCAN made most magnetic metals' net moments too large, a few by over half. A weak moment can be several times too large, and even a large one may not be real."], "caution": "Some of these results are doubtful; see the notes after them.", "values": {"magnetic_order": "ferromagnetic", "kind_of_order_is_decided_in_this_method": true, "net_moment_μB_per_formula_unit": 1.36, "magnetisation_T": 0.18, "site_moments_μB": {"Cr": 2.31, "Ni1": -0.13, "Ni2": -0.23, "Ni3": -0.21}, "spin_polarisation_at_fermi_level_percent": 79, "list_of_orders": [{"order": "parallel spins", "energy_meV_per_magnetic_atom": 0}, {"order": "spins opposed in none of the Cr–Cr pairs at 3.53 Å and all at 7.03 Å", "energy_meV_per_magnetic_atom": 10.2}, {"order": "spins opposed in 1/4 of the Cr–Cr pairs at 3.53 Å and none at 7.03 Å", "energy_meV_per_magnetic_atom": 25}, {"order": "spins opposed in all of the Cr–Cr pairs at 3.53 Å and none at 7.03 Å", "energy_meV_per_magnetic_atom": 59}]}, "structure": {"cell": {"a": 3.534, "c": 7.028}, "sites": [["Cr", "1a", 0, 0, 0], ["Ni", "1c", 0.5, 0.5, 0], ["Ni", "1d", 0.5, 0.5, 0.5], ["Ni", "4i", 0, 0.5, 0.2476], ["Ga", "1b", 0, 0, 0.5]], "relaxed_in": "r²SCAN", "starting_structure": "a calculated one, made by putting other elements into a structure from the Materials Project or the Crystallography Open Database and relaxing it with the learned potential PET-OMat"}, "ground_state": {"method": "r²SCAN", "program": "dft", "energy_above_hull_meV_per_atom": 9}, "notes_on_the_results": {"notes": ["By their coarse meshes of k-points, the list's energies can be several meV off.", "This is the lowest state found from eight collinear starts. The list's distances and energies, per Cr, are from rougher runs with fewer k-points, on the structure relaxed from parallel spins. With the two compared states relaxed and with the full k-points, the best other state lies 9.5 meV per Cr higher. The list leaves out further states, from +84 up."]}}